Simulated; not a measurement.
{"formula": "Sb2OSeS", "space_group": "C2/m", "property": "refractive index and optical absorption", "method": {"name": "r²SCAN+rVV10 by independent particles, moved to HSE06's gap, without excitons, local fields, phonons or spin–orbit coupling", "program": "dft", "known_error": "In our tests on 54 crystals with direct gaps over 1.2 eV, it missed the refractive index measured below the gap by 3% on average, while Abbe numbers were about a quarter too high, and absorption near the edge was often only half the measured."}, "notes": ["Local fields would lower the index and the absorption most for light polarised perpendicular to its layers. In our tests on four layered semiconductors, that index less the one within the layers was 0.2 to 0.6 too high, so a large birefringence may be half the real one, and a small one many times too small or of the wrong sign. If p, d or f levels of Sb form a band edge, spin–orbit coupling mixes them, which can shrink the spread between polarisations.", "The onsets share the error of HSE06's gap. In our tests on 150 semiconductors to which it gave 1 to 4 eV, HSE06 missed the measured gap by 0.3 eV on average, and was up to about 1 eV too narrow in ionic ones.", "Coordinates of k are in the reciprocal axes of the conventional cell.", "The remaining notes are on the crystal's structure and ground state.", "The gap in r²SCAN+rVV10 is typically 20 to 30% too narrow, by our tests."], "caution": "Some of these results are doubtful; see the notes after them.", "values": {"refractive_index_at_long_wavelengths": 3.11, "electronic_permittivity": 9.67, "refractive_index_at_589_nm": 3.65, "refractive_index_at_589_nm_by_polarisation": {"at 22° from a": 3.34, "at 36° from c": 3.68, "along b": 3.93}, "birefringence_at_long_wavelengths": 0.332, "birefringence_at_589_nm": 0.59, "abbe_number": null, "onset_of_direct_absorption_at_1_per_μm_eV": 1.67, "onset_above_band_gap_eV": 0.05, "onset_of_direct_absorption_at_10_per_μm_eV": 2.5, "direct_absorption_at_589_nm_per_μm": 3.4, "efficiency_of_an_ideal_solar_cell_0.5_μm_thick_by_direct_absorption_percent": 27.0}, "structure": {"cell": {"a": 11.244, "b": 4.07, "c": 10.275, "beta": 103.62}, "sites": [["Sb", "4i", 0.1147, 0, 0.388], ["Sb", "4i", 0.2014, 0, 0.8669], ["O", "4i", 0.2554, 0, 0.0689], ["Se", "4i", 0.4171, 0, 0.808], ["S", "4i", 0.3355, 0, 0.4125]], "relaxed_in": "r²SCAN+rVV10", "starting_structure": "a calculated one, made by putting other elements into a structure from the Materials Project or the Crystallography Open Database and relaxing it with the learned potential PET-OMat"}, "ground_state": {"method": "r²SCAN+rVV10", "program": "dft", "energy_above_hull_meV_per_atom": 3, "magnetic_order": "none"}, "notes_on_the_results": {"notes": ["Every transition is moved up by 0.41 eV, which makes the least direct gap 1.64 eV, as in HSE06. The band gap in HSE06 is 1.62 eV, and without phonons nothing is absorbed between the two.", "The transition across r²SCAN+rVV10's least direct gap, at the zone-boundary point k = (1, 0, −0.5), is allowed: its Kane energy 2|p|²/m is 1.21 eV, as a mean over polarisations.", "Some polarisation reaches 1 per μm at 1.64 eV, and at 2.08 eV all of them do, a spread of 0.43 eV. The first polarisation lies at 19° from a and the last along b, 90° apart.", "Up to 9 eV, the mean ε₂, smoothed, has a peak of 16 at 4.1 eV.", "Light of 589 nm lies above the direct gap, so the index there is the real part of a complex one, which we haven't tested and which can change fast with the wavelength. The mean index rises by 0.3605 from 656 to 486 nm, for an Abbe number of 7.4, which doesn't count, since the crystal absorbs at or near those wavelengths.", "Sunlight (AM1.5G) offers 24.8 mA/cm² above the band gap of 1.62 eV, of which a film 500 nm thick on a mirror, with no reflection at its front, absorbs 22.2. With only the radiative loss of a perfect absorber with that gap, a film's efficiency would be 27.0%.", "Spin–orbit coupling, which is left out, narrows the least direct gap by 0.07 eV, and may move the onsets by as much."]}, "run_times": {"this_property": ["HSE06 single point with band energies (10 atoms, 80 k-points, bands at 5 k-points): 37 s on 16 vCPUs (AMD EPYC).", "r²SCAN+rVV10 single point with independent-particle optics, 2 runs (10 atoms, 96 k-points): 30 s (1 k-point for the optics, 16 empty bands) and 6.8 min (43 empty bands) on 4 vCPUs (AMD EPYC).", "Together these used 39 vCPU-minutes."]}}